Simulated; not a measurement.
{"material": "amorphous SiO₂/largely crystalline HfO₂ with an oxide layer of 75% Ba and 25% Y", "family": "dipole layers between amorphous silica and largely crystalline hafnia", "design": {"dopant": "Ba", "codopant": "Y", "share": 25}, "added_cations_1e14_per_cm2": {"Ba": 5.44, "Y": 1.81}, "method": "Learned potentials made this structure. NEP89 quenched the two films, and PET-MAD relaxed them, and then, with every mass set to 25 u, melted the middle of the stack at 5000 K, held it at 3200 K for 4.5 ps, cooled it to 1400 K in 9 ps and then to 100 K, and relaxed it. r²SCAN at 500 eV (PAW, Γ point, dipole correction) then relaxed it for up to 12 steps, towards 0.12 eV/Å. Atoms tagged 0 stayed where the potentials put them, and those tagged 2 moved as one body. The undoped stacks' and crystalline oxides' values were calculated beforehand in the DFT code, with the same PAW files. A threshold shift is the vacuum step of a blank, which is the same stack with a layer of HfO₂, less this stack's.", "check_against_measurements": "This method missed its check: for six elements, differences between mean shifts were 0.32 V off, where 0.25 was allowed and predicting no change gives 0.44. That supports a large change's direction, and not its size. The other quantities are unchecked. No measured shift was compared for Ba. Measured with Y alone, in other stacks: −0.14 V for 0.1 nm of its oxide, and −0.22 V for 0.7 nm (Zheng et al., IEEE Transactions on Electron Devices, 2022).", "limits": "There is no silicon channel, gate metal or fixed charge, and the layer was put at the interface by hand. The potentials have no explicit long-range electrostatics. PET-MAD's energies favour large dipoles more than r²SCAN's do, so it probably exaggerates differences between layers. The slab's free faces can set its gap. The melt's height is fixed by an assumed volume for each oxide, which the added thickness mostly repeats.", "note": "This is one small glass. Its step scatters from glass to glass by 0.6 to 1.2 V, depending on the layer, so only the mean of many is a prediction. A state's shares are as the DFT code divides it among the atoms, and another division would give other shares.", "zero_of_the_shifts": "The blank only adds HfO₂ to HfO₂, which should shift nothing, yet its vacuum step lies 0.26 ± 0.05 V from that of the stack with no layer, for an unknown cause. So the zero of these shifts is unsure by about that much, and those from the blank were mostly more negative than the measured ones.", "threshold_shift_of_all_cells_V": {"mean": -1.22, "standard_error": 0.086, "cells": 128, "mean_from_the_stack_with_no_layer": -0.955}, "r2SCAN": {"vacuum_step_hafnia_less_silica_eV": 0.323, "slab_gap_eV": 3.529, "highest_filled_state_shares": {"Si": 0.0, "O": 0.93, "Hf": 0.03, "Ba": 0.04, "Y": 0.0}, "lowest_empty_state_shares": {"Si": 0.16, "O": 0.63, "Hf": 0.0, "Ba": 0.19, "Y": 0.02}, "threshold_shift_V": -1.928, "largest_force_left_eV_per_angstrom": 0.085, "dopants": {"Ba": {"effective_coordination_number": 5.67, "oxygen_bond_angstrom": 2.698, "share_of_its_oxygens_on_Si": 0.41, "share_of_its_oxygens_on_Hf": 0.59}, "Y": {"effective_coordination_number": 4.16, "oxygen_bond_angstrom": 2.187, "share_of_its_oxygens_on_Si": 0.62, "share_of_its_oxygens_on_Hf": 0.38}}, "Si_O_Si_bridges": 44, "oxygens_on_one_Si": 8, "O_O_bonds": 0}, "structure_from_the_learned_potentials": {"cell_angstrom": [10.5, 10.5, 30.0], "elements": "Si Si O O Si O O Si O Si Si Si O O O O Si Si O O O O Si O O O O O Si O Si O O O O O Si O Si O Si O O O O O O O O O Si O Si Si Si Si O Si O O O O O Si Si O O O O O O Si O Hf O Hf O O O O O O O O O Hf O Hf Hf O O O O O O Hf Hf O Hf Hf O O O O O O Hf Hf O Hf Hf Hf O O Hf O Hf O O Hf O Hf O O Hf Hf O Hf O O O O O O Hf O O O O Hf O Hf O O Ba O O Ba Y Ba Ba O Y O O O O O O Ba Ba", "tags": "01100001000110100010110101011010010101101011100000010111000111101101010122212111112121121221121211112112222111212221222222221211222111221122111111111111111111111", "positions_angstrom": [[4.136, 7.156, 6.572], [8.634, 0.992, 11.411], [7.584, 3.616, 11.794], [8.192, 3.64, 8.89], [0.783, 10.255, 6.224], [3.46, 0.611, 9.256], [5.888, 6.121, 8.79], [4.265, 6.411, 12.012], [10.328, 5.417, 8.169], [1.398, 2.364, 6.717], [1.23, 7.497, 6.143], [8.45, 7.552, 13.929], [9.054, 9.939, 11.323], [1.045, 3.868, 6.293], [3.007, 2.759, 10.611], [9.166, 0.664, 9.089], [3.33, 0.616, 7.648], [4.938, 7.411, 9.187], [5.026, 6.177, 13.381], [4.761, 0.127, 7.109], [7.202, 3.414, 14.457], [7.914, 8.884, 14.661], [5.347, 4.935, 7.768], [3.468, 0.577, 11.969], [4.253, 4.158, 8.677], [4.466, 10.316, 14.335], [7.31, 9.97, 7.325], [1.312, 6.388, 10.118], [9.48, 8.376, 11.238], [4.71, 5.647, 6.453], [7.299, 3.067, 10.267], [0.608, 2.029, 8.098], [0.932, 1.259, 5.588], [1.273, 0.754, 10.371], [3.703, 7.352, 8.131], [3.933, 4.954, 11.306], [5.804, 9.42, 7.393], [5.705, 3.193, 10.242], [0.552, 6.006, 14.25], [8.168, 1.87, 6.943], [0.049, 1.425, 9.521], [9.794, 10.191, 6.82], [7.382, 1.438, 10.483], [7.778, 6.278, 14.608], [2.838, 7.178, 12.205], [0.265, 6.257, 5.7], [1.03, 7.616, 7.772], [5.348, 8.243, 6.325], [2.071, 10.156, 7.242], [5.714, 8.797, 8.897], [7.937, 3.423, 7.317], [9.855, 2.07, 10.906], [8.584, 0.428, 7.567], [2.85, 1.123, 10.606], [4.229, 3.797, 10.234], [1.376, 6.916, 11.655], [6.418, 3.913, 7.14], [10.377, 4.962, 6.606], [2.784, 7.264, 5.715], [4.846, 7.331, 10.79], [0.521, 8.298, 11.789], [10.038, 7.333, 14.429], [0.082, 4.567, 14.76], [0.256, 6.779, 8.937], [4.232, 1.112, 13.39], [8.506, 7.604, 12.279], [2.973, 2.084, 7.019], [9.58, 7.661, 9.739], [0.846, 8.879, 5.373], [0.66, 5.768, 12.57], [8.918, 4.305, 6.362], [7.111, 2.624, 13.09], [3.598, 0.4, 24.563], [10.218, 7.398, 23.1], [6.084, 2.148, 22.8], [8.553, 5.624, 20.431], [6.082, 5.647, 22.807], [4.804, 7.402, 20.912], [5.408, 4.097, 16.903], [4.65, 5.715, 18.958], [1.932, 5.722, 19.107], [1.989, 1.703, 19.414], [0.833, 9.146, 22.807], [5.807, 0.379, 16.949], [0.83, 5.649, 22.813], [0.844, 7.514, 19.363], [2.263, 3.9, 20.725], [2.305, 2.149, 24.192], [6.038, 0.403, 18.905], [8.846, 3.897, 24.568], [8.807, 2.153, 22.604], [7.39, 0.407, 20.54], [9.95, 0.404, 20.879], [3.56, 2.155, 22.608], [1.369, 3.628, 17.405], [10.218, 3.898, 23.097], [3.522, 2.272, 20.536], [1.029, 7.613, 17.357], [0.809, 3.933, 19.285], [8.522, 2.186, 20.416], [6.083, 9.147, 22.804], [9.853, 9.071, 18.922], [2.295, 7.408, 20.829], [3.558, 9.146, 22.611], [3.596, 3.898, 24.566], [8.804, 5.647, 22.611], [2.304, 5.647, 24.196], [3.524, 9.043, 20.519], [7.247, 5.664, 18.632], [8.517, 9.151, 20.431], [2.304, 9.146, 24.195], [0.515, 0.39, 18.938], [8.847, 0.4, 24.558], [8.845, 7.398, 24.57], [7.553, 9.146, 24.192], [9.954, 7.411, 20.961], [10.221, 0.398, 23.091], [6.405, 3.897, 24.618], [3.555, 5.647, 22.61], [7.555, 2.149, 24.188], [3.595, 7.397, 24.565], [4.971, 0.398, 23.093], [6.408, 0.4, 24.618], [1.155, 3.896, 24.624], [3.39, 5.661, 20.534], [7.553, 5.646, 24.195], [9.942, 3.885, 20.972], [5.994, 3.945, 18.867], [1.158, 0.399, 24.618], [1.155, 7.4, 24.627], [6.405, 7.398, 24.62], [0.69, 0.541, 16.963], [4.481, 0.401, 20.915], [4.707, 2.169, 18.919], [4.967, 3.898, 23.092], [8.807, 9.144, 22.61], [4.787, 3.93, 20.884], [1.875, 9.442, 19.444], [0.833, 2.15, 22.804], [4.968, 7.396, 23.094], [7.426, 3.93, 20.527], [5.96, 7.396, 18.962], [7.434, 7.375, 20.504], [9.945, 5.62, 18.96], [2.933, 5.695, 16.85], [8.302, 1.432, 12.949], [5.648, 1.875, 12.942], [1.412, 9.09, 15.395], [6.053, 5.214, 15.116], [3.312, 1.896, 16.761], [1.171, 3.174, 12.837], [5.81, 7.376, 16.778], [5.959, 9.27, 15.637], [3.182, 2.149, 14.051], [7.231, 9.111, 18.678], [1.943, 6.571, 14.746], [7.238, 2.199, 18.686], [4.696, 9.118, 18.91], [9.908, 2.258, 18.919], [9.482, 2.744, 16.438], [8.858, 7.243, 17.073]]}, "structure_after_r2SCAN": {"cell_angstrom": [10.5, 10.5, 30.0], "elements": "Si Si O O Si O O Si O Si Si Si O O O O Si Si O O O O Si O O O O O Si O Si O O O O O Si O Si O Si O O O O O O O O O Si O Si Si Si Si O Si O O O O O Si Si O O O O O O Si O Hf O Hf O O O O O O O O O Hf O Hf Hf O O O O O O Hf Hf O Hf Hf O O O O O O Hf Hf O Hf Hf Hf O O Hf O Hf O O Hf O Hf O O Hf Hf O Hf O O O O O O Hf O O O O Hf O Hf O O Ba O O Ba Y Ba Ba O Y O O O O O O Ba Ba", "tags": "01100001000110100010110101011010010101101011100000010111000111101101010122212111112121121221121211112112222111212221222222221211222111221122111111111111111111111", "positions_angstrom": [[4.136, 7.156, 6.572], [8.655, 1.058, 11.427], [7.569, 3.675, 11.761], [8.192, 3.64, 8.89], [0.783, 10.255, 6.224], [3.46, 0.611, 9.256], [5.888, 6.121, 8.79], [4.258, 6.442, 11.99], [10.328, 5.417, 8.169], [1.398, 2.364, 6.717], [1.23, 7.497, 6.143], [8.458, 7.677, 13.794], [9.107, 10.019, 11.327], [1.045, 3.868, 6.293], [2.981, 2.778, 10.58], [9.166, 0.664, 9.089], [3.33, 0.616, 7.648], [4.938, 7.411, 9.187], [5.003, 6.253, 13.364], [4.761, 0.127, 7.109], [7.208, 3.528, 14.423], [7.873, 9.008, 14.469], [5.347, 4.935, 7.768], [3.513, 0.586, 11.92], [4.253, 4.158, 8.677], [4.37, 10.421, 14.321], [7.31, 9.97, 7.325], [1.336, 6.398, 10.074], [9.507, 8.451, 11.162], [4.71, 5.647, 6.453], [7.283, 3.086, 10.264], [0.608, 2.029, 8.098], [0.932, 1.259, 5.588], [1.268, 0.747, 10.358], [3.703, 7.352, 8.131], [3.939, 4.974, 11.293], [5.804, 9.42, 7.393], [5.684, 3.17, 10.233], [0.509, 6.158, 14.145], [8.168, 1.87, 6.943], [0.047, 1.426, 9.522], [9.794, 10.191, 6.82], [7.4, 1.466, 10.488], [7.868, 6.373, 14.472], [2.846, 7.237, 12.11], [0.265, 6.257, 5.7], [1.03, 7.616, 7.772], [5.348, 8.243, 6.325], [2.071, 10.156, 7.242], [5.714, 8.797, 8.897], [7.937, 3.423, 7.317], [9.868, 2.127, 10.872], [8.584, 0.428, 7.567], [2.838, 1.141, 10.596], [4.218, 3.804, 10.238], [1.378, 6.983, 11.591], [6.418, 3.913, 7.14], [10.377, 4.962, 6.606], [2.784, 7.264, 5.715], [4.882, 7.343, 10.78], [0.559, 8.386, 11.671], [10.06, 7.532, 14.281], [0.005, 4.743, 14.674], [0.256, 6.779, 8.937], [4.229, 1.19, 13.327], [8.506, 7.664, 12.146], [2.973, 2.084, 7.019], [9.594, 7.712, 9.67], [0.846, 8.879, 5.373], [0.594, 5.869, 12.47], [8.918, 4.305, 6.362], [7.112, 2.708, 13.086], [3.701, 0.595, 24.291], [10.321, 7.592, 22.827], [6.187, 2.343, 22.527], [8.652, 5.794, 20.174], [6.184, 5.842, 22.534], [4.911, 7.613, 20.633], [5.383, 4.222, 16.746], [4.726, 5.906, 18.724], [1.996, 5.922, 18.874], [2.095, 1.846, 19.146], [0.935, 9.341, 22.535], [5.917, 0.611, 16.726], [0.933, 5.843, 22.54], [0.952, 7.726, 19.121], [2.355, 4.076, 20.437], [2.408, 2.343, 23.919], [6.127, 0.599, 18.686], [8.949, 4.091, 24.296], [8.91, 2.348, 22.331], [7.489, 0.588, 20.283], [10.047, 0.591, 20.601], [3.663, 2.35, 22.335], [1.473, 3.81, 17.158], [10.32, 4.093, 22.824], [3.598, 2.447, 20.281], [1.132, 7.794, 17.114], [0.888, 4.133, 19.015], [8.624, 2.372, 20.171], [6.185, 9.342, 22.532], [9.935, 9.264, 18.658], [2.403, 7.615, 20.572], [3.661, 9.34, 22.338], [3.699, 4.092, 24.293], [8.907, 5.842, 22.339], [2.407, 5.841, 23.924], [3.624, 9.242, 20.24], [7.317, 5.824, 18.379], [8.614, 9.336, 20.176], [2.406, 9.341, 23.922], [0.595, 0.575, 18.673], [8.949, 0.595, 24.286], [8.948, 7.592, 24.297], [7.656, 9.341, 23.92], [10.053, 7.6, 20.684], [10.324, 0.593, 22.818], [6.508, 4.091, 24.345], [3.658, 5.842, 22.337], [7.658, 2.343, 23.916], [3.698, 7.592, 24.292], [5.073, 0.593, 22.821], [6.51, 0.594, 24.345], [1.258, 4.091, 24.351], [3.462, 5.85, 20.28], [7.656, 5.841, 23.922], [10.033, 4.08, 20.698], [6.052, 4.118, 18.691], [1.26, 0.593, 24.345], [1.258, 7.594, 24.355], [6.508, 7.593, 24.348], [0.721, 0.716, 16.688], [4.604, 0.576, 20.625], [4.808, 2.337, 18.694], [5.07, 4.092, 22.82], [8.91, 9.338, 22.337], [4.873, 4.115, 20.608], [1.967, 9.634, 19.176], [0.936, 2.344, 22.532], [5.07, 7.59, 22.821], [7.513, 4.109, 20.3], [6.041, 7.559, 18.747], [7.54, 7.553, 20.233], [10.016, 5.79, 18.68], [2.998, 5.858, 16.628], [8.334, 1.536, 12.95], [5.678, 1.905, 12.922], [1.592, 9.241, 15.204], [6.104, 5.428, 15.106], [3.396, 2.064, 16.577], [1.118, 3.3, 12.831], [5.852, 7.456, 16.526], [5.984, 9.415, 15.537], [3.177, 2.279, 13.88], [7.306, 9.285, 18.407], [1.939, 6.686, 14.548], [7.343, 2.392, 18.444], [4.762, 9.282, 18.591], [10.009, 2.439, 18.674], [9.416, 2.841, 16.257], [8.96, 7.445, 16.891]]}, "run_times": ["melt and quench of 2 cells with the learned potential PET-MAD, 64 runs (161 atoms): 1,936 to 6,638 s each on 4 vCPUs (AMD EPYC, Intel Xeon).", "r²SCAN relaxation, 128 runs (161 atoms): 107 to 960 s each on 16 vCPUs (AMD EPYC, Intel Xeon).", "HSE06 single point, 4 runs (161 atoms): 423 to 945 s each on 16 vCPUs (AMD EPYC, Intel Xeon)."]}